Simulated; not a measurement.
{"formula": "CrSe3", "space_group": "P2_1/m", "property": "relaxed structure and formation energy", "method": {"name": "r²SCAN+rVV10", "program": "dft", "known_error": "On crystals of molecules or chains in our tests, it missed measured formation enthalpies by 0.07 eV per atom and volumes by 3% on average. Its competing phases and elements may have used any of our builds. Put on one zero, their energies agreed within 0.13 meV per atom in nine of ten, but about one magnetic run in fifty ended in another state."}, "notes": ["The hull is built from a list of measured and predicted phases of these elements, in the same method. Most of those were relaxed by a learned potential and then loosely by DFT, which in a few left the potential's cell as it was.", "In our tests the cohesive energies of 22 transition metals missed by 0.4 eV per atom on average, and a compound carries its elements' errors in proportion.", "A label such as Se1 counts that element's sites, in the structure's order.", "The formation energy is relative to antiferromagnetic bcc Cr and trigonal Se.", "Its gap is called direct or indirect in the zone of the magnetic cell, which is twice as large as the crystal's primitive cell and folds its bands.", "r²SCAN+rVV10 can choose the wrong magnetic order, or give one to a crystal that really has none."], "caution": "Some of these results are doubtful; see the notes after them.", "structure": {"cell": {"a": 6.919, "b": 3.477, "c": 7.61, "beta": 96.18}, "sites": [["Cr", "2e", 0.2029, 0.25, 0.1419], ["Se", "2e", 0.5377, 0.25, 0.7392], ["Se", "2e", 0.8369, 0.25, 0.0944], ["Se", "2e", 0.8294, 0.25, 0.6175]], "relaxed_in": "r²SCAN+rVV10", "before_relaxation": {"source": "a calculated one from the Open Quantum Materials Database", "space_group": "P2_1/m", "cell": {"a": 5.918, "b": 3.478, "c": 9.485, "beta": 102.92}, "sites": [["Cr", "2e", 0.229, 0.25, 0.1482], ["Se", "2e", 0.4888, 0.25, 0.715], ["Se", "2e", 0.7951, 0.25, 0.043], ["Se", "2e", 0.8621, 0.25, 0.6729]]}}, "values": {"formation_energy_eV_per_atom": -0.416, "energy_above_hull_meV_per_atom": 106, "cohesive_energy_eV_per_atom": 3.38, "band_gap_eV": 0.05, "gap_is_direct": false, "least_direct_gap_eV": 0.23, "density_g_per_cm3": 5.27, "volume_Å3_per_atom": 22.76, "magnetic_order": "antiferromagnetic", "kind_of_order_is_decided_in_this_method": false, "net_moment_μB_per_formula_unit": 0.0, "dimensions_of_bonding": 1, "is_polar": false, "nearest_neighbours_Å": {"Se–Se": 2.31, "Cr–Se": 2.5}, "neighbours": {"Cr": "7 Se at 2.50 to 2.59 Å", "Se1": "1 Se at 2.31 Å and 2 Cr at 2.59 Å", "Se2": "3 Cr (2 at 2.50 and 1 at 2.52 Å)", "Se3": "1 Se at 2.31 Å and 2 Cr at 2.55 Å"}, "shortest_distances_of_other_pairs_Å": {"Cr–Cr": 3.48}, "lowest_mixture_of_other_formulas": [{"formula": "Cr2Se3", "space_group": "R-3", "share_of_atoms": 0.625, "formation_energy_eV_per_atom": -0.834, "structure_is_from": "the Materials Project"}, {"formula": "Se", "share_of_atoms": 0.375}], "energy_above_that_mixture_meV_per_atom": 106}, "notes_on_the_results": {"notes": ["DFT reaches this structure both by itself and after a learned potential has taken the relaxation's first steps. No distortion of lower symmetry was looked for, except any that an order of spins or orbitals brings, so the crystal may be unstable against one.", "The crystal's relaxation moved far from the starting structure.", "Through its 7 Se, Cr shares faces with 2 Cr, and edges with 2 Cr.", "The strongest bonds, judged by their lengths, form chains, and the shortest contact between those is Se–Se at 3.47 Å.", "Another structure of this formula, one built by analogy with a form of CrTe₃, in space group P2_1/c, lies 102 meV per atom below the crystal. That structure has a formation energy of −0.518 eV per atom and 22.2 Å³ per atom, and is listed with 32 atoms in its primitive cell. On its own mesh of k-points, that structure's gap is 1.0 eV in r²SCAN+rVV10 (a full calculation may find another magnetic order, and a gap that differs by about 1 eV).", "The magnetic order is undecided, since the lowest states are too close to rank with confidence.", "Calculated moments can open a gap as narrow as this crystal's in one that is really a metal, as r²SCAN's do in TaSe₂, though a real gap may also be wider."]}, "run_times": {"relaxation_and_ground_state": ["The learned potential PET-OMat, first guess at the structure, which DFT may not use (8 atoms): 11 s on 4 vCPUs (AMD EPYC).", "r²SCAN+rVV10 single point, 3 runs (8 atoms): from 12 s (180 k-points, light settings) to 17 s (48 k-points, spin-polarised) on 4 vCPUs (Intel Xeon), summing to 45 s.", "r²SCAN+rVV10 single point, 22 runs (spin-polarised, light settings): from 5 s (8 atoms, 192 k-points) to 19 s (32 atoms, 48 k-points) on 16 vCPUs, summing to 3.7 min.", "r²SCAN+rVV10 relaxation, 10 runs (spin-polarised): from 11 s (8 atoms, 90 k-points, 4 steps) to 71 s (8 atoms, 504 k-points, 5 steps) on 16 vCPUs, summing to 6.0 min.", "r²SCAN+rVV10 single point with band energies, 2 runs (16 atoms, 252 k-points, spin-polarised): 38 s (bands at 36 k-points) and 72 s (bands at 195 k-points) on 16 vCPUs.", "Together these used 3.1 vCPU-hours."]}}